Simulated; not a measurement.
{"formula": "Cr2NiRh5", "space_group": "I4/mmm", "property": "Bader charges", "method": {"name": "r²SCAN, with Bader's analysis of the density", "program": "our DFT code", "known_error": "In our tests on over 100 crystals, our DFT code's and VASP's mean charges of an element differed by 0.01 e in the median, and by about 0.3 e at most, in perchlorates, where our DFT code's match a calculation with all the electrons."}, "notes": ["Sites are numbered by element in the order of the structure's list, and are given only where an element's atoms differ by 0.05 e or more.", "A Bader charge is not an oxidation state: in a salt it's usually smaller, and in an alloy it also counts how the atoms share the space.", "Our own script averages the atoms' charges, and gives any maximum of the density on a bond between two like atoms of a non-metal or metalloid to those atoms.", "Electrons between the atoms, as in an electride, count as an atom's unless the density has a maximum there.", "The remaining notes are on the crystal's structure and ground state.", "r²SCAN puts the magnetic metals Cr, Fe and Co too low in energy beside many of their compounds, so one that has been made can seem unstable, most of all where that element is among its competing phases.", "r²SCAN can give a metal moments that are too large, or that the real one lacks, and can choose the wrong order."], "caution": "The crystal's structure or ground state is in some doubt; see the notes after the results.", "values": {"mean_charges_e": {"Cr": 0.99, "Ni": 0.02, "Rh": -0.4}, "charges_of_unlike_sites_e": {"Rh1": -0.35, "Rh2": -0.41}, "mean_basin_volumes_Å3": {"Cr": 9.7, "Ni": 11.4, "Rh": 15.1}}, "structure": {"cell": {"a": 5.342, "c": 7.436}, "sites": [["Cr", "4c", 0, 0.5, 0], ["Ni", "2a", 0, 0, 0], ["Rh", "2b", 0, 0, 0.5], ["Rh", "8f", 0.25, 0.25, 0.25]], "relaxed_in": "r²SCAN", "starting_structure": "a calculated one from the Alexandria database"}, "ground_state": {"method": "r²SCAN", "program": "our DFT code", "energy_above_hull_meV_per_atom": 31, "magnetic_order": "ferrimagnetic", "kind_of_order_is_decided_in_this_method": false}, "notes_on_the_results": {"notes": ["The remaining notes are on the crystal's structure and ground state.", "The magnetic order is undecided, since the lowest states are too close to rank with confidence."]}, "run_times": {"this_property": ["Our DFT code, r²SCAN single point with Bader charges (8 atoms, 10×10×10 k-mesh, spin-polarised): 81 s on 4 vCPUs (AMD EPYC)."]}}